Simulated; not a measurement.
{"formula": "PtSeS", "space_group": "P2_1/m", "property": "orbital make-up of the electronic states", "method": {"name": "r²SCAN+rVV10, with Löwdin's projections of the states", "program": "our DFT code", "known_error": "In our tests on 61 crystals, our DFT code and VASP agreed within 0.05 eV on a centre and 1 point on a share nine times in ten, but another choice of orbitals often changes a share by 10 to 60% of itself, and typically moves a centre by 0.1 eV, or by 0.3 for an early metal's d and 0.7 for a metal's p."}, "notes": ["Our DFT code projects the states on free atoms' orbitals, made orthogonal by Löwdin's method, and our own script averages over energy, so counts and shares are approximate.", "A shell's centre is the mean energy of the middle 80% of its filled states, over all its element's atoms, and its marks are the means around their 10% and 90% points. Its count includes its share of the bonds, so a formally empty shell has one too.", "Energies are from the valence-band top, and states are counted down to −12 eV, or −17 for Se 4p and S 3p. A shell may have gaps between its marks, so its centre is a mean and needn't be a level. Weight in a distant band can pull a mark far out, and the centre too.", "The shares of the highest filled and the lowest empty state are means over any states that are degenerate with them. Those within 0.3 eV can differ, since a flatter band nearby can outweigh that state.", "The rest of the states lies in shells that aren't named, such as most elements' outer s, or in no orbital, as between the atoms. Most metals' empty p shells aren't projected on, so their neighbours' counts and shares take in part of that weight.", "These states are calculated without spin–orbit coupling, which would split Pt 5d and Se 4p."], "caution": "The crystal's structure or ground state is in some doubt; see the notes after the results.", "structure": {"cell": {"a": 5.269, "b": 3.635, "c": 6.298, "beta": 90.3}, "sites": [["Pt", "2e", 0.0029, 0.25, 0.243], ["Se", "2e", 0.2472, 0.25, 0.5858], ["S", "2e", 0.7664, 0.25, 0.9174]], "relaxed_in": "r²SCAN+rVV10", "starting_structure": "a calculated one from the Alexandria database"}, "values": {"filled_shells": {"Pt 5d": {"electrons_per_atom": 8.3, "centre_eV": -4.44, "lower_mark_eV": -6.5, "upper_mark_eV": -2.1}, "Se 4p": {"electrons_per_atom": 4.3, "centre_eV": -3.86, "lower_mark_eV": -6.7, "upper_mark_eV": -1.2}, "S 3p": {"electrons_per_atom": 4.4, "centre_eV": -3.92, "lower_mark_eV": -6.7, "upper_mark_eV": -1.2}}, "shares_within_0.3_eV_of_the_valence_band_top_percent": {"S 3p": 48, "Se 4p": 43, "Pt 5d": 6, "the rest": 3}, "shares_within_0.3_eV_of_the_conduction_band_bottom_percent": {"Pt 5d": 39, "S 3p": 26, "Se 4p": 25, "the rest": 10}, "shares_of_the_highest_filled_state_percent": {"S 3p": 52, "Se 4p": 45, "Pt 5d": 1, "the rest": 2}, "shares_of_the_lowest_empty_state_percent": {"Pt 5d": 43, "S 3p": 22, "Se 4p": 22, "the rest": 12}}, "ground_state": {"method": "r²SCAN+rVV10", "program": "our DFT code", "energy_above_hull_meV_per_atom": 8, "magnetic_order": "none"}, "notes_on_the_results": {"notes": ["The remaining notes are on the crystal's structure and ground state.", "In r²SCAN+rVV10, a gap as narrow as this crystal's is often half the real one, or less."]}, "run_times": {"this_property": ["Our DFT code, r²SCAN+rVV10 single point with density of states (6 atoms, 240 k-points, 1,485-point k-mesh for the density of states): 15 s on 16 vCPUs (AMD EPYC)."]}}